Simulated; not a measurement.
{"formula": "K4W2OCl10", "space_group": "I4/mmm", "property": "magnetic ground state among collinear orders", "method": {"name": "r²SCAN+U+rVV10 (U = 3 eV on W)", "program": "dft", "known_error": "On oxides and halides with a U in our tests, it told rightly whether a magnet has a net moment or is an antiferromagnet in 158 of 184, missed measured ordered moments by 0.3 μB on average, and gave an order to 10 of 11 that really have none. Its competing phases and elements may have used one too. Put on one zero, their energies agreed within 0.13 meV per atom in nine of ten, but about one magnetic run in fifty ended in another state."}, "notes": ["The moments are spins alone, and a site's is that within a sphere whose radius is about 0.4 of its atom's shortest bond. That holds only a third to three quarters of a 4d or 5d ion's spin.", "The values with spin–orbit coupling rest on a further run, with no atom moved and the spins started along c. All the others leave it out.", "The magnetic orders were compared without spin–orbit coupling, which is strong on W, and can change which is lowest."], "caution": "Some of these results are doubtful; see the notes after them.", "values": {"magnetic_order": "antiferromagnetic", "kind_of_order_is_decided_in_this_method": true, "net_moment_μB_per_formula_unit": 0.0, "site_moments_μB": {"W": [0.84, -0.84], "O": [0.27, -0.27]}, "with_spin_orbit": {"sizes_of_spin_moments_μB": {"W": 0.83, "O": 0.27}}, "without_it_on_the_same_k_points": {"sizes_of_spin_moments_μB": {"W": 0.84, "O": 0.27}}, "list_of_orders": [{"order": "the ground state's order (spins opposed in none of the W–W pairs at 3.75 Å and 3/4 at 7.07 Å)", "energy_meV_per_magnetic_atom": -7.4}, {"order": "spins opposed in none of the W–W pairs at 3.75 Å and half at 7.07 Å", "energy_meV_per_magnetic_atom": -6.0}, {"order": "parallel spins", "energy_meV_per_magnetic_atom": 0}, {"order": "spins opposed in all of the W–W pairs at 3.75 Å and 3/4 at 7.07 Å", "energy_meV_per_magnetic_atom": 129}]}, "structure": {"cell": {"a": 7.071, "c": 17.477}, "sites": [["K", "4c", 0, 0.5, 0], ["K", "4d", 0, 0.5, 0.25], ["W", "4e", 0, 0, 0.1072], ["O", "2a", 0, 0, 0], ["Cl", "4e", 0, 0, 0.2453], ["Cl", "16m", 0.2429, 0.2429, 0.1127]], "relaxed_in": "r²SCAN+U+rVV10 (U = 3 eV on W)", "starting_structure": "a measured one from the Crystallography Open Database"}, "ground_state": {"method": "r²SCAN+U+rVV10", "program": "dft", "energy_above_hull_meV_per_atom": 0}, "notes_on_the_results": {"notes": ["By their coarse meshes of k-points, the list's energies can be several meV off.", "Spins are parallel out to 3.75 Å, and opposed in 3/4 of the W–W pairs at 7.07 Å and in all at 8.00 Å. The spins form alternating (110) layers, 5.0 Å apart. The pairs that O bridges at over 140° are W–O–W at 3.75 Å (180°), all parallel.", "This is the lowest state found from nine collinear starts. The list's distances and energies, per W, are from rougher runs with fewer k-points, on the structure relaxed from parallel spins. With the full k-points, and relaxed only where that promised a gain, this state lies 2.7 meV per W below parallel spins. Relaxing this order promised next to no gain, so its structure is the one to which the parallel start relaxed. The list leaves out further states, from +131 up.", "The electrons with a U may settle in several states, and this is the lowest that a search found in this cell.", "The ground state's band edges weren't searched for again with spin–orbit coupling, so its gap with that may be too wide.", "The gap in r²SCAN+U+rVV10 may be too narrow, but a U on Mo or W can also open a gap in a crystal that is really a metal."]}}